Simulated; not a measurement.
{"formula": "SrV4O10", "space_group": "Cm", "property": "piezoelectric response", "method": {"name": "r²SCAN+U (U = 1 eV on V), from the Berry phases and stresses of strained cells, the Born charges and the vibrations at Γ, at 0 K, with those charges from Berry phases, and with the electronic permittivity in HSE06, in its magnetic order", "program": "dft", "known_error": "In our tests of r²SCAN on three crystals like wurtzite, d₃₃ was 2 to 20% from the measured one, and a soft crystal's coefficients, or those whose electrons' and atoms' parts largely cancel, can be much further off; none of those tests was on a magnet."}, "notes": ["Perturbation theory here doesn't take r²SCAN with spin, so the electronic permittivity, on which k² and g rest in part, is HSE06's. In our tests HSE06's electronic permittivity was 5% below the measured one in MnO, and 7 to 25% below PBEsol+U's in four oxides.", "The coefficients are the independent ones of one domain, in Voigt's notation, with x along a and y in the plane of a and b. e is for a held strain, and d for a free crystal. Both change sign in the inverted crystal.", "The remaining notes are on the crystal's structure and ground state.", "r²SCAN+U can choose the wrong magnetic order, or give one to a crystal that really has none.", "A U can give moments to a compound with one d electron that really has none, as it does the metal SrVO₃, and VO₂, whose ions really pair."], "caution": "Some of these results are doubtful; see the notes after them.", "structure": {"cell": {"a": 11.649, "b": 3.704, "c": 8.92, "beta": 91.67}, "sites": [["Sr", "2a", 0, 0, 0], ["V", "2a", 0.1714, 0, 0.3622], ["V", "2a", 0.3431, 0, 0.6866], ["V", "2a", 0.469, 0, 0.3654], ["V", "2a", 0.6398, 0, 0.6846], ["O", "2a", 0.0046, 0, 0.393], ["O", "2a", 0.1725, 0, 0.6438], ["O", "2a", 0.174, 0, 0.182], ["O", "2a", 0.3207, 0, 0.4213], ["O", "2a", 0.3701, 0, 0.8678], ["O", "2a", 0.46, 0, 0.1795], ["O", "2a", 0.4824, 0, 0.6198], ["O", "2a", 0.6148, 0, 0.8653], ["O", "2a", 0.6404, 0, 0.4143], ["O", "2a", 0.8072, 0, 0.6662]], "relaxed_in": "r²SCAN+U (U = 1 eV on V)", "starting_structure": "a calculated one from the Materials Project"}, "values": {"largest_longitudinal_e_C_per_m2": 1.98, "largest_longitudinal_d_pC_per_N": 16.5, "largest_shear_d_pC_per_N": 22.6, "size_of_hydrostatic_d_pC_per_N": 4.4, "largest_longitudinal_g_mV_m_per_N": 48.3, "largest_thickness_coupling_k2_percent": 6.6, "largest_shear_thickness_coupling_k2_percent": 6.9, "largest_clamped_film_e31f_C_per_m2": 1.64, "largest_harvesting_figure_GPa": 7.9, "e_C_per_m2": {"e11": 1.94, "e12": -0.69, "e13": -0.1, "e15": 0.35, "e24": 0.05, "e26": -0.01, "e31": 0.0, "e32": 0.15, "e33": 0.34, "e35": 0.08}, "d_pC_per_N": {"d11": 15.9, "d12": -6.1, "d13": -6.1, "d15": 10.2, "d24": 1.1, "d26": -0.3, "d31": -1.2, "d32": 0.0, "d33": 3.7, "d35": 1.7}, "elastic_constants_GPa": {"C11": 178, "C12": 89.0, "C13": 57.4, "C22": 269, "C23": 69.6, "C33": 107, "C44": 52.0, "C55": 35.6, "C66": 56.6, "C15": 0.5, "C25": -3.4, "C35": 6.8, "C46": 2.7}}, "ground_state": {"method": "r²SCAN+U", "program": "dft", "energy_above_hull_meV_per_atom": 19, "magnetic_order": "ferromagnetic", "kind_of_order_is_decided_in_this_method": false}, "notes_on_the_results": {"notes": ["For one entry of the Born tensor of the site O4, r²SCAN+U gives 5.52 e and HSE06 gives 11.46 e. So large a difference is rare in our runs, and either calculation's Born charges may be far off, as may any figure that rests on them.", "The longitudinal e is largest in size along (x, y, z) = (0.99, 0.00, 0.12), at +1.98 C/m². Of that, −0.22 comes from the electrons with the atoms held, and +2.20 from the atoms' shifts, to which the vibration at 77 cm⁻¹ (43% Sr, 38% V and 19% O, by kinetic energy) gives +1.71.", "A plate's most nearly longitudinal thickness vibration has a coupling k² of up to 6.6%, with the plate's normal along (x, y, z) = (0.96, 0.00, 0.27). Along it, the static permittivity with the cell held is 33.9, and the stiffness against stretching is 172 GPa. A shear thickness vibration's k² is up to 6.9%, with the normal along (x, y, z) = (0.80, 0.60, 0.08). Its motion is along (x, y, z) = (−0.69, 0.72, −0.08), with an e of 1.11 C/m² in size and a stiffness at zero field of 64.1 GPa. The static permittivity along that normal is 29.2.", "In a film that its substrate holds in the plane, the transverse coefficient e₃₁,f, which is the charge on its faces for a stretch in the plane, is up to 1.64 C/m² in size, with the film's normal along (x, y, z) = (1.00, 0.00, 0.09). With that normal, e₃₁,f is −1.64 C/m² for a stretch along (x, y, z) = (0.00, 1.00, 0.00), against −0.81 for one across that. Of the −1.64, +0.16 comes from the electrons with the atoms held, and −1.80 from the atoms' shifts, to which the vibration at 77 cm⁻¹ (43% Sr, 38% V and 19% O, by kinetic energy) gives −0.90. The harvesting figure e₃₁,f²/ε is up to 7.9 GPa, with the normal along (x, y, z) = (0.98, 0.00, 0.17), where e₃₁,f is 1.62 C/m² in size and the film's relative permittivity is 37.8.", "In size, the largest longitudinal d is 16.5 pC/N, along (x, y, z) = (0.99, 0.00, 0.15). The largest voltage coefficient g of a plate with electrodes on its faces, which is d over the free crystal's permittivity, both along its normal, is 48.3 mV m/N, along (x, y, z) = (0.95, 0.00, 0.32). The largest shear coefficient of any cut is 22.6 pC/N in size, with the field along (x, y, z) = (−0.87, 0.00, 0.49), and the shear in a plane that contains the field. The hydrostatic coefficient, which is the polarisation that an equal pressure on all sides gives, is 4.4 pC/N in size.", "For comparison, the crystal was relaxed again and calculated wholly in PBEsol, with a U of 2.4 eV on V. Its volume there is 0.6% smaller. Its gap on the k-mesh is then 0.59 eV. That gives a largest longitudinal e of 1.66 C/m² and d of 13.4 pC/N. That relaxation, and any run in PBEsol with phonons or Berry phases, count in this record's times, but not in its values.", "The remaining notes are on the crystal's structure and ground state.", "The crystal lies 19 meV per atom above another structure of this formula, one from the Materials Project in space group P-1.", "The magnetic order is undecided, since the lowest states are too close to rank with confidence."]}, "run_times": {"this_property": ["r²SCAN+U finite-difference Γ-point phonons with their ground state (15 atoms, 240 k-points, spin-polarised): 28 min on 16 vCPUs (Intel Xeon).", "r²SCAN+U single point with Berry-phase polarisation, 70 runs (15 atoms, spin-polarised): from 46 s (500 k-points) to 3.4 min (720 k-points) on 16 vCPUs, summing to 1.8 h.", "HSE06 single point (15 atoms, 40 k-points, spin-polarised): 8.0 min on 16 vCPUs (Intel Xeon).", "HSE06 DFPT permittivity and Born charges with their ground state (15 atoms, 40 k-points, spin-polarised): 36 min on 32 vCPUs (Intel Xeon).", "PBEsol+U single point, 4 runs (15 atoms, spin-polarised): from 9 s (30 k-points, light settings) to 17 s (48 k-points) on 4 vCPUs (AMD EPYC), summing to 51 s.", "PBEsol+U single point, 2 runs (15 atoms, 240 k-points, spin-polarised): 20 to 21 s each on 16 vCPUs (AMD EPYC).", "PBEsol+U search for the lowest filling of the orbitals, 2 runs (15 atoms, 12 k-points, spin-polarised, light settings): 8 to 18 s each on 4 vCPUs (AMD EPYC).", "PBEsol+U relaxation (15 atoms, 96 k-points, spin-polarised, 7 steps): 15 s on 16 vCPUs (AMD EPYC).", "PBEsol+U single point with band energies, 3 runs (15 atoms, 240 k-points, spin-polarised): from 17 s (bands at 11 k-points) to 35 s (bands at 195 k-points) on 16 vCPUs (AMD EPYC), summing to 72 s.", "PBEsol+U DFPT Γ-point phonons, permittivity and Born charges with their ground state (15 atoms, 240 k-points, further k-points of its own for the field's response, spin-polarised): 4.2 min on 16 vCPUs (Intel Xeon).", "PBEsol+U single point with Berry-phase polarisation, 9 runs (15 atoms, 720 k-points, spin-polarised): 65 s to 3.0 min each on 16 vCPUs (Intel Xeon), summing to 15 min.", "Together these used 63 vCPU-hours."]}}